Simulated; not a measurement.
{"series": "Permittivity and gap: rutile TiO₂ with n times 4 P for Ti and 1 Ti vacancy, in the lowest arrangement found, stress-free", "what_changes": "the share", "about": "These values are gathered from the members' own records, and the series may have further members that aren't given here. A pair of members is compared in the methods that have both. The methods disagree on it if two put it in opposite orders, each by more than any stated margin, and it's otherwise too close to tell if one is within that margin. Signs are counted likewise. A percentage is null where the mean size is within the margin. Agreement between methods doesn't show that they're right.", "quantities": [{"quantity": "1000 over the mean static permittivity", "methods_and_checks": [{"for": ["n = 0"], "about": "DFT in VASP at 0 K, in small ordered cells, from structures that the learned potential PET-MAD proposed. Each functional has its own relaxations. A ferroelectric cell's permittivity is that of one frozen domain. So a dopant or strain that makes it more polar can lower it here, and yet raise it at room temperature, by bringing the Curie point nearer. No such permittivity has a check against measurements. Of the checks against measurements that bear on such cells, r²SCAN+rVV10 passed 1 and missed 2, as the members' records say. Undoped rutile TiO₂ is much too soft here. Its permittivity in r²SCAN+rVV10 is about 270 along a and 440 along c, against a measured 90 and 167 at room temperature, and 115 and 251 at 4 K (Samara and Peercy). So it probably turns polar too readily with strain or dopants. In PBEsol even the stress-free crystal distorts, by its vibration at (½, ½, ¼), which the real one doesn't."}, {"for": ["n = 1 in 16 formula units, Ti₁₁P₄O₃₂", "n = 1 in 12 formula units, Ti₇P₄O₂₄"], "about": "DFT in VASP at 0 K, in small ordered cells, from structures that the learned potential PET-MAD proposed. Each functional has its own relaxations. A ferroelectric cell's permittivity is that of one frozen domain. So a dopant or strain that makes it more polar can lower it here, and yet raise it at room temperature, by bringing the Curie point nearer. No such permittivity has a check against measurements. Of the checks against measurements that bear on such cells, r²SCAN+rVV10 passed 1 and missed 3, as the members' records say. It missed the check of changes with doping and alloying. A doped cell is one arrangement in one shape of cell, either of which can decide the sign of a change. Undoped rutile TiO₂ is much too soft here. Its permittivity in r²SCAN+rVV10 is about 270 along a and 440 along c, against a measured 90 and 167 at room temperature, and 115 and 251 at 4 K (Samara and Peercy). So it probably turns polar too readily with strain or dopants. In PBEsol even the stress-free crystal distorts, by its vibration at (½, ½, ¼), which the real one doesn't."}], "members": [{"member": "n = 0", "note": "Its own record lists a doubt.", "r²SCAN+rVV10": 3.1, "PBEsol": 2.1, "LDA": 4.1}, {"member": "n = 1 in 16 formula units, Ti₁₁P₄O₃₂", "note": "As the cell repeats, its added P atoms form endless sheets of sites under 4.7 Å apart. By formal charges, its ions' shifts give a polarisation in µC/cm² of 26 in r²SCAN+rVV10, 25.7 in PBEsol and 26.7 in the LDA. Its own record lists a doubt.", "r²SCAN+rVV10": 28.6, "PBEsol": 29.1, "LDA": 30.8}, {"member": "n = 1 in 12 formula units, Ti₇P₄O₂₄", "note": "As the cell repeats, its added P atoms form endless sheets of sites under 4.7 Å apart. By formal charges, its ions' shifts give a polarisation in µC/cm² of 29.2 in r²SCAN+rVV10, 28.7 in PBEsol and 29.7 in the LDA. Its own record lists a doubt.", "r²SCAN+rVV10": 47.9, "PBEsol": 44.6, "LDA": 49.8}], "agreement": {"margin": 0.5, "all methods": {"on_each_member's_sign": {"agree": 3, "disagree": 0}, "on_each_pair's_order": {"agree": 3, "disagree": 0}}, "PBEsol against r²SCAN+rVV10": {"on_each_member's_sign": {"agree": 3, "disagree": 0}, "on_each_pair's_order": {"agree": 3, "disagree": 0}, "mean_difference": -1.27, "mean_absolute_difference_as_percent_of_the_mean_size": 6.0, "mean_absolute_difference_in_changes_between_members_as_percent_of_their_mean_size": 8.5}, "LDA against r²SCAN+rVV10": {"on_each_member's_sign": {"agree": 3, "disagree": 0}, "on_each_pair's_order": {"agree": 3, "disagree": 0}, "mean_difference": 1.7, "mean_absolute_difference_as_percent_of_the_mean_size": 6.4, "mean_absolute_difference_in_changes_between_members_as_percent_of_their_mean_size": 2.7}}}, {"quantity": "the permittivity between fields of ±1 MV/cm along the most polarisable axis", "methods_and_checks": [{"for": ["n = 0"], "about": "DFT in VASP at 0 K, in small ordered cells, from structures that the learned potential PET-MAD proposed. Each functional has its own relaxations. Of the checks against measurements that bear on such cells, r²SCAN+rVV10 passed none and missed 1, as the members' records say."}, {"for": ["n = 1 in 16 formula units, Ti₁₁P₄O₃₂", "n = 1 in 12 formula units, Ti₇P₄O₂₄"], "about": "DFT in VASP at 0 K, in small ordered cells, from structures that the learned potential PET-MAD proposed. Each functional has its own relaxations. Of the checks against measurements that bear on such cells, r²SCAN+rVV10 passed none and missed 1, as the members' records say. A doped cell is one arrangement in one shape of cell, either of which can decide the sign of a change."}], "members": [{"member": "n = 0", "note": "Its own record lists a doubt.", "r²SCAN+rVV10": 304.0, "PBEsol": 415.0, "LDA": 272.0}, {"member": "n = 1 in 16 formula units, Ti₁₁P₄O₃₂", "note": "As the cell repeats, its added P atoms form endless sheets of sites under 4.7 Å apart. Its own record lists a doubt.", "r²SCAN+rVV10": 32.5, "PBEsol": 36.5, "LDA": 29.1}, {"member": "n = 1 in 12 formula units, Ti₇P₄O₂₄", "note": "As the cell repeats, its added P atoms form endless sheets of sites under 4.7 Å apart. Its own record lists a doubt.", "r²SCAN+rVV10": 21.2, "PBEsol": 23.2, "LDA": 20.0}], "agreement": {"margin": 8.2, "all methods": {"on_each_member's_sign": {"agree": 3, "disagree": 0}, "on_each_pair's_order": {"agree": 3, "disagree": 0}}, "PBEsol against r²SCAN+rVV10": {"on_each_member's_sign": {"agree": 3, "disagree": 0}, "on_each_pair's_order": {"agree": 3, "disagree": 0}, "mean_difference": 39.0, "mean_absolute_difference_as_percent_of_the_mean_size": 32.7, "mean_absolute_difference_in_changes_between_members_as_percent_of_their_mean_size": 38.5}, "LDA against r²SCAN+rVV10": {"on_each_member's_sign": {"agree": 3, "disagree": 0}, "on_each_pair's_order": {"agree": 3, "disagree": 0}, "mean_difference": -12.2, "mean_absolute_difference_as_percent_of_the_mean_size": 10.2, "mean_absolute_difference_in_changes_between_members_as_percent_of_their_mean_size": 10.9}}}, {"quantity": "the gap, in eV", "methods_and_checks": [{"for": ["n = 0"], "about": "DFT in VASP at 0 K, in small ordered cells, from structures that the learned potential PET-MAD proposed. Each functional has its own relaxations, but for the hybrids and any G₀W₀, which are on the r²SCAN+rVV10 structures. Of the checks against measurements that bear on such cells, HSE06 passed 1 and missed none, as the members' records say."}, {"for": ["n = 1 in 16 formula units, Ti₁₁P₄O₃₂", "n = 1 in 12 formula units, Ti₇P₄O₂₄"], "about": "DFT in VASP at 0 K, in small ordered cells, from structures that the learned potential PET-MAD proposed. Each functional has its own relaxations, but for the hybrids and any G₀W₀, which are on the r²SCAN+rVV10 structures. Of the checks against measurements that bear on such cells, HSE06 passed 1 and missed none, as the members' records say. A doped cell is one arrangement in one shape of cell, either of which can decide the sign of a change."}], "members": [{"member": "n = 0", "note": "Its own record lists a doubt.", "r²SCAN+rVV10": 2.21, "PBEsol": 1.87, "LDA": 1.84, "HSE06": 3.4, "dielectric-dependent hybrid": 3.0, "G₀W₀": 3.56}, {"member": "n = 1 in 16 formula units, Ti₁₁P₄O₃₂", "note": "As the cell repeats, its added P atoms form endless sheets of sites under 4.7 Å apart. Its own record lists a doubt.", "r²SCAN+rVV10": 2.72, "PBEsol": 2.43, "LDA": 2.33, "HSE06": 3.92, "dielectric-dependent hybrid": 4.1}, {"member": "n = 1 in 12 formula units, Ti₇P₄O₂₄", "note": "As the cell repeats, its added P atoms form endless sheets of sites under 4.7 Å apart. Its own record lists a doubt.", "r²SCAN+rVV10": 2.91, "PBEsol": 2.54, "LDA": 2.57, "HSE06": 4.13, "dielectric-dependent hybrid": 4.45}], "agreement": {"margin": 0.02, "all methods": {"on_each_member's_sign": {"agree": 3, "disagree": 0}, "on_each_pair's_order": {"agree": 3, "disagree": 0}}, "PBEsol against r²SCAN+rVV10": {"on_each_member's_sign": {"agree": 3, "disagree": 0}, "on_each_pair's_order": {"agree": 3, "disagree": 0}, "mean_difference": -0.333, "mean_absolute_difference_as_percent_of_the_mean_size": 12.8, "mean_absolute_difference_in_changes_between_members_as_percent_of_their_mean_size": 11.4}, "LDA against r²SCAN+rVV10": {"on_each_member's_sign": {"agree": 3, "disagree": 0}, "on_each_pair's_order": {"agree": 3, "disagree": 0}, "mean_difference": -0.367, "mean_absolute_difference_as_percent_of_the_mean_size": 14.0, "mean_absolute_difference_in_changes_between_members_as_percent_of_their_mean_size": 7.1}, "HSE06 against r²SCAN+rVV10": {"on_each_member's_sign": {"agree": 3, "disagree": 0}, "on_each_pair's_order": {"agree": 3, "disagree": 0}, "mean_difference": 1.2, "mean_absolute_difference_as_percent_of_the_mean_size": 46.0, "mean_absolute_difference_in_changes_between_members_as_percent_of_their_mean_size": 4.3}, "dielectric-dependent hybrid against r²SCAN+rVV10": {"on_each_member's_sign": {"agree": 3, "disagree": 0}, "on_each_pair's_order": {"agree": 3, "disagree": 0}, "mean_difference": 1.24, "mean_absolute_difference_as_percent_of_the_mean_size": 47.3, "mean_absolute_difference_in_changes_between_members_as_percent_of_their_mean_size": 107.1}}}]}